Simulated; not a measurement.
{"fragment": "CCH2CH2C", "formula": "C4H4", "covered_by": "O*, 4 in the cell, or 3.7 a nm²", "face": "Ir(211)", "about": "Part of a network of reactions for the thermal atomic layer deposition of Ir on itself. The slab was cut from the crystal at rev-vdW-DF2's lattice (a = 3.859 Å), and is 8.5 Å thick, with its lowest 50% of atoms held. It has (111) terraces three atoms wide, between (100) steps. In rev-vdW-DF2's tests of this slab with Cl, CO and an adatom, a finer k-mesh than the energies' moved an energy of adsorption by up to 0.008 eV (0.4%), a wider cell (where the site was the same) by 0.009 eV (0.5%), and more held layers by 0.02 eV (1.2%), where the percentages are of those energies' mean size.", "method": "Plane-wave PAW DFT in our DFT code. rev-vdW-DF2 made the structures and vibrations, from starts that learned potentials proposed, and r²SCAN+rVV10, optB88-vdW and RPBE are single points on those structures. optB88-vdW is close kin to rev-vdW-DF2, so their agreement shows little. RPBE has no dispersion, so it binds large fragments too weakly, to the slab and to each other. A star marks what is adsorbed. Energies are electronic, with no zero-point energy unless they say so. PET-MAD ran with D3 dispersion. The slab is Ir72, with its lowest 36 atoms held, in a cell of 1.09 nm² by 25 Å, with a dipole correction. Its k-mesh is 2×2 shifted for structures and 3×3 shifted for energies, which are extrapolated from a Gaussian smearing of 0.2 eV. Each energy had a search for lower electronic states. rev-vdW-DF2's also tested for a magnet, and the other methods have spin only where it found one. In a bond or a structure the slab's atoms are marked (s) and the layer's (l), and z is from the slab's highest atom under the layer alone. Atoms count as bonded within 1.22 times the sum of their covalent radii plus 0.1 Å, and hollows of different stacking aren't told apart. Wavenumbers are with the slab held still, so by the reduced mass the stretch of a bond to one of its atoms is too low, by up to about half where that atom is much the lighter. The layer is held still too, so the stretch of a heavy atom's bond to one of its light atoms can be several times too low. The layer's copies are spectators, and whatever the equation names is added to them. Every structure has that same count, which stay whole on the slab but are arranged anew, and its energy is taken against the layer alone, as its own search arranged it, which needn't be the lowest way. What is added can squeeze the spectators into the rest of a small cell, which can cost more than on a wide face at this coverage. Only a metal atom that is added, bare or in a complex, may bond to spectators, and not if one of its ligands is their like. Any other bond to one counts as another species, and so as another step. Whether such a layer would form, or last at a process's temperature, isn't tested here.", "the_layer_alone_in_rev-vdW-DF2": {"copies_by_their_bonds": {"O to 2 Ir": 4}}, "known_errors": ["Against 9 binding energies of H, O and small molecules on Ru, Rh and Ir, derived from measurements, the mean absolute error was 0.33 eV (29% of the mean size) in rev-vdW-DF2, 0.49 (43%) in r²SCAN+rVV10, 0.33 (29%) in optB88-vdW and 0.29 (25%) in RPBE. In rev-vdW-DF2, all of them were too strong. RPBE's error is mostly that of NH₃ and two alkanes, which it binds too weakly or not at all. In rev-vdW-DF2, 7 differences between them of over 0.2 eV (0.61 on average) were 25% off, and 100% had the right sign. So rev-vdW-DF2 missed our pass mark (0.2 eV and 25%, with differences under 50% off and 85% right in sign). Trends between faces are barely tested. No measured case had a halogen, a precursor or a large ligand, or was on Mo or a compound.", "That check is of clean faces. Among spectators only two values were checked, water's binding among O on Ru and CO's barrier to burning among O on Rh (with 0.44 of a layer, against the measured 0.5), and the mean absolute error was 0.18 eV (20% of the mean size) in rev-vdW-DF2, 0.33 (37%) in r²SCAN+rVV10, 0.18 (21%) in optB88-vdW and 0.27 (30%) in RPBE. These are too few for a pass.", "A lower arrangement may exist. A fragment that is no step's reactant has seldom had such a start.", "Of 161 random states and tops on covered faces, a search twice as long from another seed found one lower by over 0.1 eV for 29 (18%), by 1.12 eV at most, and only a higher one for 25. It found one for 1 of the 2 that had none.", "In 14 random cases with no spin in the narrower cells, VASP's r²SCAN+rVV10 gave the saddles' heights over their two ends within 0.008 eV of this program's on average (1.0% of their mean size), and 0.04 eV at worst."], "search": "The learned potential PET-MAD relaxed 68 starts, and then 32 changes to the lowest. Some were set aside, as it bonded to a spectator (11 starts); it broke up (7 starts); a spectator rose out of contact with the slab (2 starts). Another learned potential relaxed the lowest again. DFT relaxed 5 of the proposed structures.", "reaction": "4 CH4(g) → CCH2CH2C* + 6 H2(g)", "its_energy_eV": {"covered": {"rev-vdW-DF2": 3.16, "r²SCAN+rVV10": 3.46, "optB88-vdW": 3.3, "RPBE": 4.84, "range": "1.68 eV, 46% of their mean size (0.30 eV without RPBE)", "signs": "agree"}, "clean": {"rev-vdW-DF2": 2.52, "r²SCAN+rVV10": 2.74, "optB88-vdW": 2.64, "RPBE": 4.02}}, "rise_from_the_clean_face_eV": {"rev-vdW-DF2": 0.64, "r²SCAN+rVV10": 0.72, "optB88-vdW": 0.66, "RPBE": 0.82, "range": "0.18 eV, 25% of their mean size (0.08 eV without RPBE)", "signs": "agree"}, "in_rev-vdW-DF2": {"bonded": "C to 3 Ir (×2)", "bonded_on_the_clean_face": "C to 3 Ir; C to 2 Ir", "bonds_to_the_slab_Å": {"C1–Ir(s)": [2.04, 2.04, 2.04], "C8–Ir(s)": [2.04, 2.04, 2.04]}, "own_bonds_Å": {"C1–C2": 1.51, "C2–H3": 1.1, "C2–H4": 1.1, "C2–C5": 1.58, "C5–H6": 1.1, "C5–H7": 1.1, "C5–C8": 1.51}, "bader_charge_e": -0.36, "bader_charges_e": {"C1": -0.35, "C2": 0.05, "H3": 0.04, "H4": 0.07, "C5": 0.05, "H6": 0.04, "H7": 0.07, "C8": -0.35}, "work_function_eV": {"the_layer_alone": 6.24, "with_it": 5.67}, "wavenumbers_cm-1": "209 217 238 400 412 459 471 560 674 747 870 931 1040 1077 1115 1157 1183 1261 1392 1405 2934 2941 2980 2992", "to_the_nearest_spectators_Å": ["H4–O(l) 2.52", "H7–O(l) 2.60", "H4–O(l) 2.60"], "structure_Å": "C1 0.00 0.00 0.21; C2 0.22 -0.54 1.60; H3 0.45 0.31 2.26; H4 -0.69 -1.02 2.00; C5 1.44 -1.54 1.60; H6 2.23 -1.14 2.26; H7 1.15 -2.53 2.00; C8 2.01 -1.64 0.21; Ir(s) -0.82 -0.87 -1.44; Ir(s) -0.41 1.76 -0.74; Ir(s) 1.72 0.05 -0.88; Ir(s) 1.33 -2.62 -1.44; Ir(s) 3.82 -1.70 -0.74; O(l) -1.13 -3.44 1.45; O(l) 1.25 -5.02 1.24; O(l) -3.15 -1.42 1.24"}, "run_times": ["a search for a fragment's layers with the learned potential PET-MAD (94 atoms): 4,144 s on 16 vCPUs (AMD EPYC).", "anneals by molecular dynamics, and relaxations with a learned potential, and not DFT (76 atoms): 67 s on one shared H100.", "relaxations with a learned potential, and not DFT, 2 runs (76 to 84 atoms): 1 to 2 s each on one shared H100.", "rev-vdW-DF2 relaxation of a slab in our DFT code, 9 runs (76 to 84 atoms): 75 to 289 s each on 16 vCPUs (AMD EPYC, Intel Xeon).", "rev-vdW-DF2 single point on a slab in our DFT code, with a search for lower electronic states, 4 runs (76 to 84 atoms): 44 to 523 s each on 16 vCPUs (AMD EPYC, Intel Xeon).", "a search for a fragment's poses with the learned potential PET-MAD (80 atoms): 503 s on 16 vCPUs (AMD EPYC).", "a search for a fragment's poses among spectators with the learned potential PET-MAD (84 atoms): 413 s on 16 vCPUs (Intel Xeon).", "r²SCAN+rVV10 single point on a slab in our DFT code, with a search for lower electronic states, 2 runs (76 to 84 atoms): 181 to 210 s each on 16 vCPUs (AMD EPYC).", "optB88-vdW single point on a slab in our DFT code, with a search for lower electronic states, 2 runs (76 to 84 atoms): 52 to 95 s each on 16 vCPUs (AMD EPYC).", "RPBE single point on a slab in our DFT code, with a search for lower electronic states, 2 runs (76 to 84 atoms): 50 to 196 s each on 16 vCPUs (AMD EPYC, Intel Xeon).", "rev-vdW-DF2 force constants of an adsorbate by finite differences in our DFT code, 2 runs (84 atoms): 531 to 653 s each on 16 vCPUs (AMD EPYC)."]}